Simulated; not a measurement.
{"formula": "Nd2CdGe2", "space_group": "P4/mbm", "property": "plasma frequency and Fermi velocity", "method": {"name": "r²SCAN", "program": "Our DFT code and BoltzTraP2 26.3.1", "known_error": "In our tests on 28 metals, its plasma frequencies missed the measured ones by 13% in the median and were mostly too high, most of all in the magnets Fe and FeSn, at 1.7 and 2.6 times the measured."}, "notes": ["BoltzTraP2 interpolated the bands from 225 irreducible k-points. The sums over the Fermi surface are at 300 K, without spin–orbit coupling. The plasma frequency is Drude's, unscreened. All electrons are taken to have one mean free path λ, which isn't calculated. Correlations that make electrons heavier are left out.", "The remaining notes are on the crystal's structure and ground state.", "Nd is calculated as trivalent, with its 4f electrons held in the core, so their moment and levels are left out. Its PAW file is pslibrary's, regenerated with an added f projector that was set by agreement with VASP."], "values": {"plasma_frequency_eV": 2.71, "rms_fermi_velocity_1e5_m_per_s": 4.59, "resistivity_times_mean_free_path_1e-16_ohm_m2": 32.8, "lowest_plasma_frequency_eV": 2.46, "highest_plasma_frequency_eV": 3.14, "resistivity_times_mean_free_path_along_best_axis_1e-16_ohm_m2": 22.8, "resistivity_times_mean_free_path_along_worst_axis_1e-16_ohm_m2": 41.9}, "structure": {"cell": {"a": 7.492, "c": 4.344}, "sites": [["Nd", "4g", 0.1799, 0.6799, 0], ["Cd", "2b", 0, 0, 0.5], ["Ge", "4h", 0.3815, 0.8815, 0.5]], "relaxed_in": "r²SCAN", "starting_structure": "a calculated one from the Materials Project"}, "ground_state": {"method": "r²SCAN", "program": "our DFT code", "energy_above_hull_meV_per_atom": 0, "magnetic_order_without_4f_moments": "none"}, "notes_on_the_results": {"notes": ["The plasma frequency is 2.46 eV in the ab plane and 3.14 along c, with a root mean square of 2.71. On their own k-mesh, these sums have 0.32 states per eV and atom at the Fermi level.", "The resistivity times λ is 41.9 × 10⁻¹⁶ Ω m² in the ab plane and 22.8 along c, with a harmonic mean of 32.8."]}, "run_times": {"this_property": ["Our DFT code, r²SCAN single point with band energies (10 atoms, 180 k-points, bands at 42 k-points): 18 s on 4 vCPUs (AMD EPYC).", "Our DFT code, r²SCAN single point with band energies, 4 runs (10 atoms, 180 k-points): from 11 s (bands at 100 k-points) to 22 s (bands at 320 k-points) on 16 vCPUs (AMD EPYC), summing to 63 s.", "BoltzTraP2, band interpolation and Boltzmann transport, 3 runs (10 atoms, 7 bands): from 4 s (42 irreducible k-points) to 5 s (225 irreducible k-points) on 4 vCPUs (AMD EPYC), summing to 13 s.", "Together these used 19 vCPU-minutes."]}}